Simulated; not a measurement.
{"formula": "La4Cu3MoO12", "space_group": "P2_1/m", "property": "Bader charges", "method": {"name": "r²SCAN+U (U = 3 eV on Cu and 2.7 eV on Mo), with Bader's analysis of the density", "program": "our DFT code", "known_error": "In our tests on over 100 crystals, our DFT code's and VASP's mean charges of an element differed by 0.01 e in the median, and by about 0.3 e at most, in perchlorates, where our DFT code's match a calculation with all the electrons."}, "notes": ["Sites are numbered by element in the order of the structure's list, and are given only where an element's atoms differ by 0.05 e or more.", "A Bader charge is not an oxidation state: in a salt it's usually smaller, and in an alloy it also counts how the atoms share the space.", "Our own script averages the atoms' charges, and gives any maximum of the density on a bond between two like atoms of a non-metal or metalloid to those atoms.", "The remaining notes are on the crystal's structure and ground state.", "A non-collinear magnetic order, of which none was calculated, may be lower.", "In our tests on ten oxides and oxychlorides of divalent Cu, the gap in r²SCAN with a U missed measured ones by 0.4 eV on average, and was from 1.0 too narrow to 0.4 too wide.", "r²SCAN+U can choose the wrong magnetic order, or give one to a crystal that really has none."], "caution": "The crystal's structure or ground state is in some doubt; see the notes after the results.", "structure": {"cell": {"a": 6.884, "b": 10.947, "c": 7.93, "beta": 90.06}, "sites": [["La", "4f", 0.2386, 0.0005, 0.1303], ["La", "4f", 0.2501, 0.0009, 0.6201], ["Cu", "2e", 0.4589, 0.25, 0.3693], ["Cu", "2e", 0.8884, 0.25, 0.1589], ["Cu", "2e", 0.8913, 0.25, 0.5902], ["Mo", "2e", 0.419, 0.25, 0.8769], ["O", "2e", 0.287, 0.25, 0.0757], ["O", "2e", 0.2876, 0.25, 0.6786], ["O", "2e", 0.684, 0.25, 0.8747], ["O", "2e", 0.7454, 0.25, 0.3752], ["O", "4f", 0.0832, 0.5843, 0.8731], ["O", "4f", 0.0828, 0.585, 0.377], ["O", "4f", 0.4142, 0.0846, 0.3736], ["O", "4f", 0.4187, 0.0761, 0.8771]], "relaxed_in": "r²SCAN+U (U = 3 eV on Cu and 2.7 eV on Mo)", "starting_structure": "a measured one from the Crystallography Open Database"}, "values": {"mean_charges_e": {"La": 2.2, "Cu": 1.12, "Mo": 2.79, "O": -1.24}, "charges_of_unlike_sites_e": {"O1": -1.14, "O2": -1.13, "O3": -1.14, "O4": -1.17, "O5": -1.31, "O6": -1.31, "O7": -1.31, "O8": -1.26}, "mean_basin_volumes_Å3": {"La": 18.2, "Cu": 13.3, "Mo": 9.9, "O": 14.7}}, "ground_state": {"method": "r²SCAN+U", "program": "our DFT code", "energy_above_hull_meV_per_atom": 16, "magnetic_order": "antiferromagnetic", "kind_of_order_is_decided_in_this_method": false}, "notes_on_the_results": {"notes": ["The remaining notes are on the crystal's structure and ground state.", "The crystal's relaxation began in space group Pm with 40 atoms in the primitive cell, and ended within 0.03 Å of the higher symmetry of space group P2_1/m.", "The magnetic order is undecided, since the lowest states are too close to rank with confidence."]}, "run_times": {"this_property": ["Our DFT code, r²SCAN+U single point with Bader charges (40 atoms, 72 k-points, spin-polarised): 4.5 min on 16 vCPUs (AMD EPYC)."]}}